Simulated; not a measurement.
{"formula": "CaY2Sc", "space_group": "P4/mmm", "property": "electric field gradients and quadrupole couplings", "method": {"name": "r²SCAN", "program": "dft", "known_error": "In our tests on 74 crystals, none a known magnet or with a U, 83 quadrupole couplings lay typically 10% from the measured ones, but small ones can be far off, and in four salts with nearly degenerate d orbitals Fe's Mössbauer splittings were mostly 1.6 to 3 times too large."}, "notes": ["The gradients are for atoms at rest. Vzz is the tensor's principal value of largest size. A coupling is the size of eQVzz/h, for the isotope's tabulated quadrupole moment Q (Stone, IAEA, INDC(NDS)-0833, 2021).", "The gradients are those of the magnetic state, whose order, uneven filling of the orbitals or slight distortion can give a site a gradient or an asymmetry that the structure's symmetry forbids. Where it makes a site's atoms differ, the largest is given. An NQR line leaves out the hyperfine field of that order, which would split it."], "caution": "Some of these results are doubtful; see the notes after them.", "values": {"sites": {"Ca": {"Vzz_1e21_V_per_m2": -1.0, "asymmetry": 0.0, "isotope": "43Ca", "quadrupole_coupling_size_MHz": 0.986, "highest_NQR_line_MHz": 0.211}, "Y": {"Vzz_1e21_V_per_m2": -0.35, "asymmetry": 0.0}, "Sc": {"Vzz_1e21_V_per_m2": 2.62, "asymmetry": 0.0, "Vzz_axis": "along c", "isotope": "45Sc", "quadrupole_coupling_size_MHz": 14.0, "highest_NQR_line_MHz": 2.99}}}, "structure": {"cell": {"a": 3.712, "c": 9.77}, "sites": [["Ca", "1a", 0, 0, 0], ["Y", "2h", 0.5, 0.5, 0.2907], ["Sc", "1b", 0, 0, 0.5]], "relaxed_in": "r²SCAN", "starting_structure": "a calculated one from the Alexandria database"}, "ground_state": {"method": "r²SCAN", "program": "dft", "energy_above_hull_meV_per_atom": 75, "magnetic_order": "antiferromagnetic"}, "notes_on_the_results": {"notes": ["At Ca and Y, a coarser mesh of k-points may change the gradient by up to a quarter, or by 0.04 × 10²¹ V/m² where it is small.", "The remaining notes are on the crystal's structure and ground state.", "DFT often gives a metal weak moments that the real one lacks, so this one's may not be real."]}, "run_times": {"this_property": ["r²SCAN single point with electric field gradients, 2 runs (4 atoms, spin-polarised): 63 s (2,904 k-points) and 1.9 min (7,056 k-points) on 16 vCPUs (AMD EPYC)."]}}